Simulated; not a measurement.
{"formula": "CrI3", "space_group": "C2/m", "property": "lattice thermal conductivity", "of": {"temperature_K": 300}, "method": {"name": "the phonons' Boltzmann equation with three-phonon, four-phonon and isotope scattering but none by spins, and wave-like tunnelling between branches, on forces from r²SCAN+U+rVV10", "program": "The DFT code, phono3py 4.13 and FourPhonon 1.3, with our own scripts for the force constants", "known_error": "In our test of r²SCAN+rVV10 near 300 K on 14 crystals of layers or chains, and none of molecules, it was typically a factor of 1.4 from the measured value, and mostly too high. None of those was a metal or a magnet, or held hydrogen."}, "notes": ["The conductivity is a mean over directions, for the perfect lattice as it is at 0 K, whether or not that survives to this temperature.", "The force constants were fitted to the forces in 178 randomly displaced supercells, with Born charges found by perturbation theory with PBEsol+U, on the crystal as relaxed in that, with a U of 2.8 eV on Cr.", "Across weak bonds the value is the least sure: in three layered crystals, other random supercells moved it by 11 to 24%, and the ratio of the best direction to the worst by up to 37%.", "The forces are those of the ferromagnetic state that was calculated, at 0 K. Heat that the spins carry is left out, and so is their scattering of phonons. That scattering would lower the lattice's part, above all where the spins are disordered. In our test at 300 K, MnF₂, MnO and MnTe, and NiO and Fe₂O₃ with a U, came out at 0.7 to 1.4 times their measured conductivities, but Cr₂O₃ at 3.4 times.", "The strongest bonds set the cubic forces' share, which says little of a loosely held atom.", "The carriers' medians are weighted by the heat that each mode carries, and that of the free path needn't be the product of the other two. These medians follow whichever modes still carry the heat, so more scattering can raise them.", "The carriers' speed along a direction is only its part that way, and the figures that name no direction are of the mean.", "Branches are counted from the lowest at each wavevector.", "The phonons' mesh has 1,210 wavevectors, and a listed mode's share of the heat is that of all its equivalent wavevectors together. The modes nearest Γ also stand for the longer waves that the mesh misses, so their shares, and those of the lowest frequencies, depend on the mesh.", "Tunnelling between branches is in the conductivity, and is left out of the shares of the heat and of the medians.", "An element's sites are numbered in the order in which the structure lists them.", "The heat capacity and the diffusivity too are the vibrations' alone.", "Wavevectors q are in the reciprocal axes of the conventional cell.", "The values leave out spin–orbit coupling.", "The remaining notes are on the crystal's structure and ground state.", "In our tests on five chlorides and bromides, the gap in r²SCAN with a U was up to 1.5 eV too narrow.", "With spin–orbit coupling a gap in r²SCAN+U+rVV10 is usually too narrow, so it needn't be nearer the real one than the gap without.", "r²SCAN+U+rVV10 can choose the wrong magnetic order, or give one to a crystal that really has none."], "caution": "The crystal's structure or ground state is in some doubt; see the notes after the results.", "values": {"conductivity_W_per_m_K": 2.3, "conductivity_by_axis_W_per_m_K": {"a": 3.2, "b": 3.1, "c": 0.97}, "principal_conductivities_W_per_m_K": [0.71, 3.1, 3.2], "isotopically_pure_conductivity_W_per_m_K": 2.3, "conductivity_in_100_nm_grains_W_per_m_K": 1.7, "conductivity_by_axis_within_one_100_nm_grain_W_per_m_K": {"a": 2.4, "b": 2.3, "c": 0.65}, "frequency_below_which_heat_is_carried_in_100_nm_grains_cm-1": {"50%": 38, "90%": 88}, "percent_of_heat_by_the_lowest_three_branches_in_100_nm_grains": 65, "lattice_thermal_diffusivity_mm2_per_s": 2.0, "isochoric_heat_capacity_MJ_per_m3_K": 1.16, "heat_carriers": {"median_free_path_nm": 27, "median_speed_km_per_s": 1.5, "median_lifetime_ps": 17, "percent_of_heat_capacity_that_carries_half_the_heat": 2.8}, "heat_carriers_along_the_best_direction": {"median_speed_km_per_s": 1.2, "median_lifetime_ps": 16, "percent_of_heat_capacity_that_carries_half_the_heat": 2.0}, "heat_carriers_along_the_worst_direction": {"median_speed_km_per_s": 1.0, "median_lifetime_ps": 28, "percent_of_heat_capacity_that_carries_half_the_heat": 0.33}, "frequency_below_which_heat_is_carried_cm-1": {"50%": 33, "90%": 83}, "percent_of_heat_by_frequency_cm-1": {"0 to 10": 6, "10 to 20": 18, "20 to 30": 20, "30 to 40": 17, "40 to 50": 11, "50 to 60": 4, "60 to 70": 5, "70 to 80": 8, "80 to 90": 4, "90 to 100": 5, "over 100": 2}, "percent_of_heat_by_branch": {"1": 18, "2": 23, "3": 31, "4": 1, "5": 3, "6": 3, "7 to 24": 20}, "modes_that_carry_the_most_heat": [{"branch": 2, "at": "q = (1/11, 0, 0)", "equivalent_wavevectors": 2, "frequency_cm-1": 8, "speed_km_per_s": 1.8, "lifetime_ps": 220, "percent_of_heat": 1.3}, {"branch": 3, "at": "q = (0, 1/5, 0)", "equivalent_wavevectors": 2, "frequency_cm-1": 17, "speed_km_per_s": 3.0, "lifetime_ps": 58, "percent_of_heat": 1.3}, {"branch": 3, "at": "q = (0, 1/5, 1/11)", "equivalent_wavevectors": 4, "frequency_cm-1": 18, "speed_km_per_s": 2.8, "lifetime_ps": 44, "percent_of_heat": 1.3}, {"branch": 3, "at": "q = (1/11, 0, 0)", "equivalent_wavevectors": 2, "frequency_cm-1": 13, "speed_km_per_s": 2.9, "lifetime_ps": 80, "percent_of_heat": 1.3}, {"branch": 3, "at": "q = (1/11, 1/5, 0)", "equivalent_wavevectors": 4, "frequency_cm-1": 21, "speed_km_per_s": 2.8, "lifetime_ps": 41, "percent_of_heat": 1.2}, {"branch": 3, "at": "q = (1/11, 0, −1/11)", "equivalent_wavevectors": 2, "frequency_cm-1": 14, "speed_km_per_s": 2.8, "lifetime_ps": 74, "percent_of_heat": 1.1}, {"branch": 2, "at": "q = (0, 1/5, 0)", "equivalent_wavevectors": 2, "frequency_cm-1": 10, "speed_km_per_s": 1.8, "lifetime_ps": 140, "percent_of_heat": 1.1}, {"branch": 3, "at": "q = (0, 0, 1/11)", "equivalent_wavevectors": 2, "frequency_cm-1": 10, "speed_km_per_s": 2.1, "lifetime_ps": 130, "percent_of_heat": 1.1}], "heat_capacity_weighted_anharmonic_linewidth_percent_of_frequency": 1.0, "cubic_forces_at_classical_thermal_displacements_percent_of_harmonic": 18, "four_phonon_percent_of_heat_carrying_phonons_scattering": 8, "tunnelling_percent_of_conductivity": 2}, "structure": {"cell": {"a": 6.915, "b": 11.972, "c": 7.027, "beta": 108.31}, "sites": [["Cr", "4g", 0, 0.1666, 0], ["I", "4i", 0.2229, 0, 0.2378], ["I", "8j", 0.2498, 0.1756, 0.7657]], "relaxed_in": "r²SCAN+U+rVV10 (U = 1 eV on Cr)", "starting_structure": "a calculated one from the Open Quantum Materials Database"}, "ground_state": {"method": "r²SCAN+U+rVV10", "program": "dft", "energy_above_hull_meV_per_atom": 0, "magnetic_order": "ferromagnetic", "kind_of_order_is_decided_in_this_method": false}, "notes_on_the_results": {"notes": ["The direction of the lowest principal value lies 1° from the normal to a and b.", "The conductivity would be 10% higher without four-phonon scattering, and 4% lower in the relaxation-time approximation.", "Our own correction for the longest sound waves, which phono3py's mesh samples poorly, gives 7% of the conductivity.", "The grains' walls are taken to scatter every phonon. The conductivity in grains includes 0.06 W/(m K) of tunnelling, which was calculated again with the walls' scattering added to the modes' widths. The values by axis within one grain include tunnelling.", "By the fitted force constants, the lowest optical mode at Γ is 52 cm⁻¹, with 100% of its kinetic energy on I (98% on I2); and the lowest mode of the waves that double the cell, at q = (0, 0, 1/2), is 17 cm⁻¹, moving the atoms mostly along b, with 88% of its kinetic energy on I (59% on I2 and 29% on I1) and 12% on Cr. Under 40 cm⁻¹ the fit can be off by tens of cm⁻¹, and can hide a weak instability. A mode can be low because its atoms are heavy, so these shares needn't show which atom is held most loosely.", "A separate calculation of its harmonic spectrum, by frozen waves, found no imaginary mode at its own wavevectors.", "The remaining notes are on the crystal's structure and ground state.", "The magnetic order is undecided, since the lowest states are too close to rank with confidence.", "The gap depends on the order: in r²SCAN+U+rVV10 and on the same k-points, another state, with opposed spins and no net moment, has a gap that is 0.21 eV wider."]}, "run_times": {"this_property": ["Drawing of randomly displaced supercells: 2 s on 4 vCPUs (AMD EPYC).", "r²SCAN+U+rVV10 single point, 182 runs (spin-polarised): from 9 s (24 atoms, 2×2×2 k-mesh) to 55 s (40 atoms, 12 k-points) on 16 vCPUs, summing to 78 min.", "PBEsol+U single point, 2 runs (8 atoms, spin-polarised): 12 s (32 k-points) and 39 s (192 k-points) on 4 vCPUs (AMD EPYC).", "PBEsol+U relaxation, 2 runs (8 atoms, spin-polarised): 8 s (160 k-points, 2 steps) and 17 s (84 k-points, 6 steps) on 16 vCPUs (AMD EPYC).", "PBEsol+U single point with band energies (8 atoms, 160 k-points, bands at 151 k-points, spin-polarised): 20 s on 16 vCPUs (AMD EPYC).", "PBEsol+U single point with band energies, 2 runs (8 atoms, 160 k-points, spin-polarised): 31 s (bands at 17 k-points) and 35 s (bands at 27 k-points) on 4 vCPUs (AMD EPYC).", "PBEsol+U DFPT permittivity and Born charges with their ground state (8 atoms, 84 k-points, further k-points of its own for the field's response, spin-polarised): 85 s on 16 vCPUs (AMD EPYC).", "phono3py and FourPhonon, phonon Boltzmann transport with three-phonon scattering and randomly sampled four-phonon processes, after a fit of force constants to given forces (8 atoms, 1,210 three-phonon q-points): 6.2 min on 16 vCPUs (AMD EPYC).", "Together these used 23 vCPU-hours."]}}